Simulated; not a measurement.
{"formula": "Ca2Al2Sn2O9", "space_group": "Pbcn", "property": "point defect", "of": {"defect": "F on O's site", "site": ["O", "4c", 0, 0.4732, 0.25]}, "method": {"name": "r²SCAN supercell at one k-point, searched from several starting structures in PBEsol, corrected for its size, and set against HSE06's band edges", "program": "VASP 6.6.1, with our DFT code for the band edges and the permittivity, and pydefect 0.10.1 for the correction"}, "notes": ["The remaining notes are on the crystal's structure and ground state.", "The gap in r²SCAN is typically 20 to 30% too narrow, by our tests."], "caution": "Some of these results are doubtful; see the notes after them.", "values": {"host_band_gap_eV": 4.84, "stable_charges": [1, 0], "further_charges_may_be_stable": true, "transition_levels": [{"charges": "+1/0", "above_valence_band_eV": null, "below_conduction_band_eV": null}], "formation_energy_with_fermi_level_at_valence_band_top_eV": {"+1": -2.43, "0": null, "-1": 6.61}, "formation_energy_with_fermi_level_in_mid_gap_eV": -0.01, "growth_for_these_energies": {"favours_the_defect": "most", "chemical_potentials_from_elements_at_0_K_eV": {"F": -4.25, "O": -2.8}, "in_equilibrium_with": ["elemental Sn", "solid Al₂O₃ from the Materials Project", "solid CaF₂ from the Materials Project", "solid SnO₂ from the Materials Project"]}, "unpaired_electrons": {"+1": 0, "0": 1}}, "structure": {"cell": {"a": 8.995, "b": 5.5, "c": 14.914}, "sites": [["Ca", "8d", 0.0669, 0.1376, 0.1459], ["Al", "8d", 0.1568, 0.3093, 0.5286], ["Sn", "8d", 0.1554, 0.3661, 0.834], ["O", "4c", 0, 0.4732, 0.25], ["O", "8d", 0.0146, 0.2279, 0.9259], ["O", "8d", 0.1618, 0.3089, 0.4095], ["O", "8d", 0.1674, 0.0353, 0.7723], ["O", "8d", 0.2271, 0.4199, 0.0717]], "relaxed_in": "r²SCAN", "starting_structure": "a measured one from the Crystallography Open Database"}, "ground_state": {"method": "r²SCAN", "program": "our DFT code", "energy_above_hull_meV_per_atom": 0, "magnetic_order": "none"}, "notes_on_the_results": {"notes": ["Charges from +1 to −1 were calculated, in a supercell of 120 atoms whose images lie 10.5 Å apart. There, at one mean-value k-point, away from Γ, VASP relaxed 13 defect structures with PBEsol, and then, with r²SCAN, the best at each charge that the defect held. A relaxation stops, often at its first step in the second functional, once it is predicted to gain under 4 meV more in the first or 8 meV in the second, and that gain is counted. One that runs out of steps may have up to 50 meV left. The size correction (after Kumagai and Oba) uses a static permittivity of 9.0 to 9.9 by axis. Of three sites it is on the one that is lowest at a charge of +1, by 0.01 and 0.48 eV in PBEsol. Its other charges were started only there, and on another site its levels may differ. Of the five sites that O has, only three were calculated.", "Aligned by the mean electrostatic potential, HSE06's valence-band top lies 0.83 eV below r²SCAN's, and its conduction-band bottom 0.21 eV above r²SCAN's, whose gap is 3.79 eV with the supercell's settings. These values leave out spin–orbit coupling, which hardly changes the ground state's gap. Unless it is said below, a deep level stays put while those edges move, so its depth changes by that edge's shift.", "It isn't known whether the defect can turn negative.", "At a charge of +1, it has 2 Sn at 2.26 Å and 2 Ca at 2.58 Å, where O had 2 Sn at 2.07 Å and 2 Ca at 2.49 Å. At a charge of 0 the defect has the localised electron. 42% of its orbital is on one Sn, with 41% in all on four O nearby. The Sn's 5 bonds to O, of 1.98 to 2.10 Å, lengthen by between 0.05 and 0.14 Å, and its bond to F, of 2.26 Å, lengthens by 0.36 Å.", "At a charge of −1 it or the atoms near it can rearrange, but the best such structure that was found misses being stable by 0.27 eV where it comes nearest: it has 1 Sn at 2.08 Å and 2 Ca at 2.27 to 2.39 Å, where O had 2 Sn at 2.07 Å and 2 Ca at 2.49 Å (of which 1 Sn is now 2.69 Å away), and lies 0.6 Å off the site.", "The following capture's numbers are only for information, and aren't settled, since the energy of one of its two charges isn't. At a charge of 0 the defect can capture a hole from the valence-band top, which frees 3.93 eV. The atoms then move, by 3.0 amu^½ Å in mass-weighted distance, and give 1.60 eV to phonons, so the emission peaks at 2.33 eV. Of that relaxation, 0.30 eV is the correction for the cell's size, mostly for the ions' polarisation beyond it. The motion and its forces are only those within the cell. By the forces that set off that motion, the phonons' mean energy is 57 meV, and so the Huang–Rhys factor is 28. That makes the band 0.71 eV wide at half its height in the cold, and 0.80 eV at 300 K. The two states' parabolas cross 0.85 eV up, which is the classical barrier to capture without light. Any error in HSE06's gap passes into these energies.", "At a charge of −1 the extra electrons spread widely from each of the search's usual starting structures that settled in PBEsol, whose conduction band lies too low. So four distorted starting structures were relaxed again at a k-point where that band lies 0.77 eV higher. The lowest structure that kept those electrons localised was relaxed in r²SCAN at the usual k-point, and kept them there too.", "At a charge of 0 the electron is loosely trapped. In our tests such ones came out up to 1.1 eV deeper than in HSE06, so that charge's energy and levels aren't settled.", "These numbers aren't settled, and are only for information. With the Fermi level at the valence-band top, the formation energy came out at 1.50 eV at a charge of 0. A localised carrier's energy is from an orbital of the distorted cell without it, and moves with its band edge from r²SCAN to HSE06. Counted from the valence-band top, the runs put the level (+1/0) at 3.93 eV.", "F₂ and O₂ are taken as no richer than at 1000 K and 1 bar, and all else is at 0 K. With the Fermi level less than 2.43 eV above the valence-band top its energy is below zero, so it would form until it had pushed the Fermi level back.", "Only the nearest neighbours are listed, so longer bonds may be left out. HSE06 often makes so wide a gap too narrow, by a few tenths of an eV or, in the widest, by over 2 eV, so levels may lie further from one edge or both than is given, and one just inside the true gap may be missed. The edges' error also passes into the formation energies of charged states, and of those with a shallow or localised carrier."], "on_the_method": {"known_error": "Twenty donors' levels were 0.15 eV from measured ones on average, but the seven deeper than 0.1 eV were 0.4 off and the worst 1.4; formation energies were 0.5 eV off for Schottky and Frenkel pairs, nearly all in halides, and a like calculation of neutral oxygen vacancies was 0.8 eV off."}}, "run_times": {"this_property": ["Our DFT code, HSE06 single point with band energies (60 atoms, 8 k-points, bands at 1 k-point): 2.9 min on 32 vCPUs (Intel Xeon).", "Our DFT code, r²SCAN single point with band energies (60 atoms, 30 k-points, bands at 4 k-points): 17 s on 16 vCPUs (Intel Xeon).", "Our DFT code, r²SCAN DFPT Γ-point phonons, permittivity and Born charges with their ground state (60 atoms, 12 k-points, further k-points of its own for the field's response): 10 s on one H100 GPU.", "pydefect, finite-size charge corrections, 16 runs: 2 to 4 s each on 4 vCPUs (AMD EPYC), summing to 39 s.", "Its runs, timed or not, include those on the perfect crystal, and any on an element, but not those behind its hull of competing phases."]}}